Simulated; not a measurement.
{"material": "AgZn on AlP(001)", "family": "metallic compounds on III–V and II–VI semiconductors", "design": {"semiconductor": "AlP", "face": "(001)", "contact": "AgZn"}, "name": "AgZn on AlP(001)", "semiconductor": "AlP", "semiconductor_face": "(001)", "contact": "AgZn", "contact_structure": "relaxed from COD 9008800", "contact_space_group": "Pm-3m", "spin": "none, so any magnetic order is left out", "terminating_element": null, "segregated_element": null, "method": "Periodic cells of alternating semiconductor and contact, each with two interfaces and its own orientation of the contact, which takes the strain. The learned potential PET-MAD chose each cell's endings and arrangement. Our DFT code then relaxed all but the semiconductor's middle in r²SCAN (PAW, 480 eV). That build's own runs of the bulk crystals set its energies and levels against tables of the crystals' lattices, energies of formation and HSE06 band edges. Those tables and the comparison with measurements were made beforehand, with older builds of our DFT code. The potential searched cell 3 twice, on slabs with 6 and with 12 Å of the contact, and the first structure was kept unless the second was over 0.02 J/m² lower by that potential. A barrier joins r²SCAN's Fermi level to the bulk's HSE06 band edges through the electrostatic potential in that middle, with spin–orbit coupling in the valence edge. It and the interface energy are means of the cell's two interfaces. The interface energy is against the bulk semiconductor and the strained contact, whose strain energy is the learned potential's, at the chemical potentials given, which are in the middle of any range that is left free, and against the pure element for any added atoms. That with no reservoir has each cell at the potentials that favour it least, of those that the two crystals allow. A relaxation has settled once its forces are under 0.12 eV/Å and the next step promises under 0.03 eV, or once they are under 0.35 eV/Å and two steps have gained under 0.03 eV.", "check_against_measurements": {"summary": "This method failed its comparison with measurements on such contacts. Against 47 published barriers of cleanly laid contacts on III–V crystals, nearly all pure metals and two on an antimony-covered face, it was 0.30 eV off (root mean square), and 0.19 eV too low on average. The difference between two contacts on one crystal was 0.22 eV off, which is worse than the 0.17 eV of predicting none, though the difference between two semiconductors under one metal did beat that. These compounds, the ordered alloys and interface energies are unchecked. So these values are this method's, and aren't known to be a real contact's.", "properties": {}}, "notes": ["every interface is clean and at 0 K; the search lets the outer 3 to 4 Å of each crystal mix, which for a reactive metal can take up most or all of the contact, as that may be only 11 Å thick", "the search is short and can miss the lowest arrangement, and the barriers have no image lowering or band bending", "the k-mesh is shifted to leave out the zone's centre, so states at a band's very edge aren't sampled; a negative barrier means that the Fermi level lies in the band, and its size is rough", "VASP supplied the band edges' small steps from the k-mesh to the true extrema, and the spin–orbit shift"], "caution": "Some of these results are doubtful; see the notes after them.", "electron_barrier_eV": 0.92, "hole_barrier_eV": 1.33, "hse06_band_gap_eV": 2.26, "interface_energy_J_per_m2": 0.83, "interface_energy_with_no_reservoir_J_per_m2": 1.23, "values_are": "means over the cells", "cells_without_a_result": 0, "barrier_standard_error_eV": 0.07, "barrier_standard_error_is": "from the 0.14 eV by which such a contact's cells usually scatter", "chemical_potentials_against_the_elements_eV": {"Al": -0.75, "P": -0.75, "Ag": -0.03, "Zn": -0.03}, "cells": [{"contact_face": "(111)", "contact_strains_percent": [4.5, 0.6], "area_angstrom2": 89.8, "formula": "Ag35Al49P54Zn42", "electron_barrier_eV": 0.84, "hole_barrier_eV": 1.42, "interface_energy_J_per_m2": 0.77, "k_mesh": [4, 2, 1], "largest_force_eV_per_angstrom": 0.034, "relaxation_settled": true, "thickest_mixed_layer_angstrom": 0.0, "contact_atoms": 77, "contact_atoms_over_3.6_angstrom_from_the_semiconductors": 52, "structure_from_the_learned_potential": {"lattice_angstrom": [[-7.738, 0.0, 0.0], [-3.869, -11.608, 0.0], [3.619, 0.249, 37.674]], "species": ["Ag", "Ag", "Ag", "Ag", "Ag", "Zn", "Zn", "Zn", "Zn", "Zn", "Ag", "Ag", "Ag", "Ag", "Ag", "Zn", "Zn", "Zn", "Zn", "Zn", "Al", "Zn", "P", "P", "P", "P", "P", "P", "Al", "Al", "Al", "Al", "Al", "Al", "P", "P", "P", "P", "P", "P", "Al", "Al", "Al", "Al", "Al", "Al", "P", "P", "P", "P", "P", "P", "Al", "Al", "Al", "Al", "Al", "Al", "P", "P", "P", "P", "P", "P", "Al", "Al", "Al", "Al", "Al", "Al", "P", "P", "P", "P", "P", "P", "Al", "Al", "Al", "Al", "Al", "Al", "P", "P", "P", "P", "P", "P", "Al", "Al", "Al", "Al", "Al", "Al", "P", "P", "P", "P", "P", "P", "Al", "Al", "Al", "Al", "Al", "Al", "P", "P", "P", "P", "P", "P", "Al", "Al", "Al", "Al", "Al", "Al", "P", "P", "P", "P", "P", "P", "Zn", "Zn", "Zn", "Zn", "Zn", "Zn", "Ag", "Ag", "Ag", "Ag", "Zn", "Ag", "Zn", "Zn", "Zn", "Zn", "Ag", "Ag", "Ag", "Ag", "Ag", "Zn", "Zn", "Zn", "Zn", "Zn", "Ag", "Ag", "Ag", "Ag", "Ag", "Zn", "Zn", "Zn", "Zn", "Zn", "Ag", "Ag", "Ag", "Ag", "Ag", "Zn", "Zn", "Zn", "Zn", "Zn", "Ag", "Ag", "Ag", "Ag", "Ag", "Zn", "Zn", "Zn", "Zn", "Zn"], "cartesian_positions_angstrom": [[-3.508, -10.039, -14.401], [-3.768, -0.877, -14.745], [-7.42, -7.636, -14.614], [-7.521, -3.054, -14.43], [-3.445, -5.312, -14.152], [-4.824, -7.646, -14.048], [-8.393, -10.088, -13.826], [-1.176, -0.567, -13.951], [-4.951, -3.141, -13.817], [-8.636, -5.384, -13.365], [-9.866, -7.756, -13.304], [-6.122, -0.77, -13.121], [-2.24, -2.861, -13.083], [-5.996, -5.506, -12.734], [-5.934, -9.737, -12.737], [-9.898, -9.958, -11.851], [-3.802, -0.072, -11.742], [-7.788, -7.715, -11.665], [-7.821, -3.742, -11.594], [-4.011, -3.98, -11.511], [-4.061, -7.734, -11.576], [-4.318, -11.579, -11.546], [-3.824, -1.951, -10.372], [-7.7, -5.775, -10.338], [-7.726, -1.865, -10.3], [-7.735, -9.681, -10.324], [-3.899, -5.859, -10.206], [-3.917, -9.649, -10.182], [-5.766, -1.906, -8.971], [-1.927, -1.958, -8.944], [-9.633, -5.807, -8.93], [-5.841, -5.794, -8.87], [-9.638, -9.665, -8.844], [-5.893, -9.693, -8.82], [-1.93, -3.878, -7.555], [-5.804, -3.83, -7.554], [-5.791, -0.009, -7.536], [-9.657, -7.719, -7.525], [-1.943, -0.042, -7.526], [-5.823, -7.734, -7.508], [-7.742, -7.737, -6.131], [-7.736, -3.863, -6.167], [-3.87, -7.736, -6.153], [-3.869, -3.868, -6.17], [-3.869, -0.006, -6.146], [0.002, -0.004, -6.159], [-7.738, -5.804, -4.788], [-7.738, -1.935, -4.788], [-3.869, -5.804, -4.788], [-3.869, -1.935, -4.788], [-7.738, -9.673, -4.788], [-3.869, -9.673, -4.788], [-5.804, -9.673, -3.42], [-5.804, -5.804, -3.42], [-9.673, -9.673, -3.42], [-1.935, -5.804, -3.42], [-1.935, -1.935, -3.42], [-5.804, -1.935, -3.42], [-5.804, -7.738, -2.052], [-5.804, -3.869, -2.052], [-9.673, -7.738, -2.052], [-1.935, -3.869, -2.052], [-1.935, 0.0, -2.052], [-5.804, 0.0, -2.052], [-3.869, -11.608, -0.684], [-3.869, -7.738, -0.684], [-7.738, -11.608, -0.684], [-7.738, -7.738, -0.684], [-7.738, -3.869, -0.684], [-3.869, -3.869, -0.684], [-3.869, -9.673, 0.684], [-3.869, -5.804, 0.684], [-7.738, -9.673, 0.684], [-7.738, -5.804, 0.684], [-7.738, -1.935, 0.684], [-3.869, -1.935, 0.684], [-5.804, -1.935, 2.052], [-9.673, -9.673, 2.052], [-1.935, -1.935, 2.052], [-5.804, -9.673, 2.052], [-5.804, -5.804, 2.052], [-1.935, -5.804, 2.052], [-9.673, -11.608, 3.42], [-9.673, -7.738, 3.42], [-5.804, -11.608, 3.42], [-5.804, -7.738, 3.42], [-5.804, -3.869, 3.42], [-1.935, -3.869, 3.42], [-3.869, -3.869, 4.788], [-7.738, -11.608, 4.788], [-7.738, -3.869, 4.788], [-3.869, -11.608, 4.788], [-3.869, -7.738, 4.788], [-7.738, -7.738, 4.788], [-3.873, -1.932, 6.164], [-7.744, -9.672, 6.17], [-7.738, -1.937, 6.155], [-3.865, -9.672, 6.151], [-3.866, -5.804, 6.152], [-7.743, -5.807, 6.163], [-5.798, -5.806, 7.515], [-5.792, -9.67, 7.519], [-5.811, -1.928, 7.531], [-1.942, -5.816, 7.531], [-1.931, -1.939, 7.52], [-9.686, -9.669, 7.539], [-5.77, -7.736, 8.895], [-5.812, -3.874, 8.892], [-1.908, -0.0, 8.889], [-9.691, -7.74, 8.93], [-1.943, -3.876, 8.896], [-5.84, 0.004, 8.92], [-7.712, -7.719, 10.228], [-7.746, -3.877, 10.252], [-3.858, 0.004, 10.204], [-3.881, -3.886, 10.257], [-3.878, -7.744, 10.335], [-0.022, 0.013, 10.33], [-7.665, -9.668, 11.577], [-7.724, -5.807, 11.628], [-3.893, -1.912, 11.576], [-7.795, -1.981, 11.663], [-3.883, -5.772, 11.682], [-3.918, -9.675, 11.732], [-9.643, -5.924, 12.873], [-9.578, -9.676, 12.784], [-5.796, -1.86, 12.833], [-2.042, -1.96, 12.914], [-5.915, -9.71, 13.072], [-5.845, -5.888, 12.945], [-7.701, -7.643, 13.961], [-3.864, -0.209, 14.011], [-3.803, -4.972, 14.398], [-3.756, -9.696, 14.476], [-7.723, -2.658, 14.268], [-8.633, -5.017, 15.196], [-5.202, -7.422, 14.896], [-5.164, -2.828, 15.109], [-1.328, -0.323, 14.84], [-8.892, -9.727, 15.335], [-2.462, -2.675, 15.546], [-10.218, -7.352, 15.426], [-6.387, -0.501, 15.41], [-6.236, -9.722, 15.932], [-5.976, -5.168, 16.224], [-3.717, -0.492, 16.647], [-3.352, -9.814, 17.012], [-7.603, -7.403, 16.603], [-3.2, -5.143, 16.98], [-7.413, -2.885, 16.761], [-8.298, -5.159, 18.06], [-4.657, -2.882, 17.741], [-0.903, -0.553, 17.483], [-8.374, -9.788, 17.951], [-4.73, -7.482, 17.535], [-2.003, -2.875, 18.316], [-5.986, -0.459, 18.211], [-5.678, -9.855, 18.647], [-9.839, -7.444, 18.219], [-5.67, -5.159, 18.964], [-7.098, -7.527, 19.254], [-3.007, -5.079, 19.652], [-7.1, -2.707, 19.376], [-3.301, -0.591, 19.288], [-3.055, -9.709, 19.619], [-7.943, -5.087, 20.743], [-4.416, -2.841, 20.467], [-0.664, -0.387, 20.198], [-8.099, -9.817, 20.62], [-4.452, -7.378, 20.253], [-5.443, -9.673, 21.333], [-9.506, -7.426, 20.953], [-5.23, -5.164, 21.652], [-1.726, -2.748, 21.099], [-5.714, -0.503, 20.985], [-6.881, -7.375, 21.843], [-2.46, -5.094, 22.3], [-6.711, -2.887, 21.986], [-2.998, -0.476, 21.928], [-2.611, -9.78, 22.258]]}, "structure_relaxed_in_r2scan": {"lattice_angstrom": [[-7.738, 0.0, 0.0], [-3.869, -11.608, 0.0], [3.586, 0.238, 37.675]], "species": ["Ag", "Ag", "Ag", "Ag", "Ag", "Zn", "Zn", "Zn", "Zn", "Zn", "Ag", "Ag", "Ag", "Ag", "Ag", "Zn", "Zn", "Zn", "Zn", "Zn", "Al", "Zn", "P", "P", "P", "P", "P", "P", "Al", "Al", "Al", "Al", "Al", "Al", "P", "P", "P", "P", "P", "P", "Al", "Al", "Al", "Al", "Al", "Al", "P", "P", "P", "P", "P", "P", "Al", "Al", "Al", "Al", "Al", "Al", "P", "P", "P", "P", "P", "P", "Al", "Al", "Al", "Al", "Al", "Al", "P", "P", "P", "P", "P", "P", "Al", "Al", "Al", "Al", "Al", "Al", "P", "P", "P", "P", "P", "P", "Al", "Al", "Al", "Al", "Al", "Al", "P", "P", "P", "P", "P", "P", "Al", "Al", "Al", "Al", "Al", "Al", "P", "P", "P", "P", "P", "P", "Al", "Al", "Al", "Al", "Al", "Al", "P", "P", "P", "P", "P", "P", "Zn", "Zn", "Zn", "Zn", "Zn", "Zn", "Ag", "Ag", "Ag", "Ag", "Zn", "Ag", "Zn", "Zn", "Zn", "Zn", "Ag", "Ag", "Ag", "Ag", "Ag", "Zn", "Zn", "Zn", "Zn", "Zn", "Ag", "Ag", "Ag", "Ag", "Ag", "Zn", "Zn", "Zn", "Zn", "Zn", "Ag", "Ag", "Ag", "Ag", "Ag", "Zn", "Zn", "Zn", "Zn", "Zn", "Ag", "Ag", "Ag", "Ag", "Ag", "Zn", "Zn", "Zn", "Zn", "Zn"], "cartesian_positions_angstrom": [[-3.522, -10.041, -14.439], [-3.79, -0.884, -14.743], [-7.446, -7.625, -14.614], [-7.542, -3.046, -14.445], [-3.474, -5.32, -14.198], [-4.852, -7.654, -14.014], [-8.441, -10.102, -13.845], [-1.2, -0.567, -13.907], [-4.98, -3.14, -13.789], [-8.719, -5.362, -13.31], [-9.879, -7.749, -13.294], [-6.148, -0.761, -13.131], [-2.273, -2.885, -13.107], [-6.05, -5.516, -12.749], [-5.959, -9.742, -12.75], [-9.882, -9.948, -11.833], [-3.806, -0.114, -11.779], [-7.81, -7.718, -11.643], [-7.836, -3.71, -11.624], [-4.016, -4.011, -11.539], [-4.058, -7.73, -11.561], [-4.326, -11.546, -11.54], [-3.832, -1.974, -10.381], [-7.681, -5.755, -10.362], [-7.731, -1.849, -10.306], [-7.703, -9.706, -10.36], [-3.892, -5.858, -10.196], [-3.898, -9.632, -10.164], [-5.768, -1.917, -8.987], [-1.934, -1.955, -8.956], [-9.622, -5.795, -8.95], [-5.83, -5.794, -8.873], [-9.62, -9.661, -8.842], [-5.878, -9.7, -8.825], [-1.922, -3.874, -7.554], [-5.801, -3.834, -7.551], [-5.782, -0.016, -7.541], [-9.64, -7.709, -7.53], [-1.941, -0.043, -7.524], [-5.822, -7.739, -7.51], [-7.735, -7.736, -6.134], [-7.732, -3.863, -6.173], [-3.862, -7.736, -6.164], [-3.864, -3.869, -6.178], [-3.866, -0.006, -6.15], [0.008, -0.004, -6.168], [-7.738, -5.804, -4.788], [-7.738, -1.935, -4.788], [-3.869, -5.804, -4.788], [-3.869, -1.935, -4.788], [-7.738, -9.673, -4.788], [-3.869, -9.673, -4.788], [-5.804, -9.673, -3.42], [-5.804, -5.804, -3.42], [-9.673, -9.673, -3.42], [-1.935, -5.804, -3.42], [-1.935, -1.935, -3.42], [-5.804, -1.935, -3.42], [-5.804, -7.738, -2.052], [-5.804, -3.869, -2.052], [-9.673, -7.738, -2.052], [-1.935, -3.869, -2.052], [-1.935, 0.0, -2.052], [-5.804, 0.0, -2.052], [-3.869, -11.608, -0.684], [-3.869, -7.738, -0.684], [-7.738, -11.608, -0.684], [-7.738, -7.738, -0.684], [-7.738, -3.869, -0.684], [-3.869, -3.869, -0.684], [-3.869, -9.673, 0.684], [-3.869, -5.804, 0.684], [-7.738, -9.673, 0.684], [-7.738, -5.804, 0.684], [-7.738, -1.935, 0.684], [-3.869, -1.935, 0.684], [-5.804, -1.935, 2.052], [-9.673, -9.673, 2.052], [-1.935, -1.935, 2.052], [-5.804, -9.673, 2.052], [-5.804, -5.804, 2.052], [-1.935, -5.804, 2.052], [-9.673, -11.608, 3.42], [-9.673, -7.738, 3.42], [-5.804, -11.608, 3.42], [-5.804, -7.738, 3.42], [-5.804, -3.869, 3.42], [-1.935, -3.869, 3.42], [-3.869, -3.869, 4.788], [-7.738, -11.608, 4.788], [-7.738, -3.869, 4.788], [-3.869, -11.608, 4.788], [-3.869, -7.738, 4.788], [-7.738, -7.738, 4.788], [-3.872, -1.934, 6.168], [-7.738, -9.673, 6.173], [-7.734, -1.936, 6.155], [-3.86, -9.671, 6.15], [-3.863, -5.803, 6.154], [-7.738, -5.807, 6.165], [-5.793, -5.807, 7.526], [-5.784, -9.667, 7.527], [-5.811, -1.932, 7.542], [-1.938, -5.816, 7.538], [-1.926, -1.939, 7.527], [-9.683, -9.669, 7.544], [-5.753, -7.735, 8.902], [-5.811, -3.878, 8.904], [-1.894, 0.0, 8.889], [-9.683, -7.741, 8.929], [-1.936, -3.875, 8.9], [-5.836, 0.004, 8.92], [-7.703, -7.722, 10.23], [-7.746, -3.899, 10.276], [-3.849, 0.011, 10.202], [-3.872, -3.88, 10.269], [-3.858, -7.738, 10.358], [-0.012, 0.004, 10.348], [-7.637, -9.665, 11.583], [-7.71, -5.838, 11.652], [-3.88, -1.895, 11.568], [-7.781, -1.998, 11.668], [-3.85, -5.764, 11.681], [-3.904, -9.681, 11.727], [-9.624, -5.96, 12.907], [-9.559, -9.731, 12.754], [-5.775, -1.886, 12.833], [-2.034, -1.921, 12.906], [-5.896, -9.672, 13.088], [-5.813, -5.897, 12.938], [-7.677, -7.652, 13.995], [-3.87, -0.218, 14.02], [-3.789, -5.007, 14.403], [-3.726, -9.702, 14.453], [-7.729, -2.644, 14.242], [-8.643, -5.006, 15.228], [-5.168, -7.438, 14.873], [-5.177, -2.878, 15.073], [-1.322, -0.313, 14.824], [-8.871, -9.746, 15.313], [-2.471, -2.667, 15.529], [-10.189, -7.368, 15.433], [-6.379, -0.506, 15.423], [-6.198, -9.716, 15.952], [-5.963, -5.195, 16.222], [-3.725, -0.496, 16.634], [-3.361, -9.791, 16.997], [-7.608, -7.399, 16.618], [-3.178, -5.152, 16.964], [-7.418, -2.884, 16.737], [-8.283, -5.152, 18.088], [-4.659, -2.892, 17.711], [-0.905, -0.541, 17.483], [-8.384, -9.792, 17.943], [-4.701, -7.466, 17.532], [-2.008, -2.876, 18.282], [-5.983, -0.453, 18.203], [-5.688, -9.863, 18.642], [-9.842, -7.432, 18.237], [-5.672, -5.129, 18.946], [-7.109, -7.536, 19.255], [-3.029, -5.067, 19.649], [-7.15, -2.65, 19.351], [-3.355, -0.641, 19.278], [-3.091, -9.704, 19.626], [-7.951, -5.052, 20.734], [-4.465, -2.844, 20.449], [-0.723, -0.37, 20.215], [-8.124, -9.831, 20.591], [-4.452, -7.368, 20.258], [-5.486, -9.628, 21.319], [-9.533, -7.414, 20.957], [-5.231, -5.171, 21.656], [-1.776, -2.728, 21.096], [-5.781, -0.493, 20.99], [-6.914, -7.357, 21.857], [-2.471, -5.098, 22.303], [-6.767, -2.891, 21.972], [-3.056, -0.486, 21.918], [-2.66, -9.756, 22.26]]}}, {"contact_face": "(100)", "contact_strains_percent": [-2.6, -2.6], "area_angstrom2": 74.9, "formula": "Ag32Al40P45Zn39", "electron_barrier_eV": 0.99, "hole_barrier_eV": 1.26, "interface_energy_J_per_m2": 0.91, "k_mesh": [4, 4, 1], "largest_force_eV_per_angstrom": 0.051, "relaxation_settled": true, "thickest_mixed_layer_angstrom": 0.0, "contact_atoms": 71, "contact_atoms_over_3.6_angstrom_from_the_semiconductors": 54, "structure_from_the_learned_potential": {"lattice_angstrom": [[3.869, 7.738, 0.0], [-7.738, 3.869, 0.0], [5.527, 1.483, 39.045]], "species": ["Ag", "Ag", "Ag", "Ag", "Ag", "Ag", "Ag", "Ag", "Zn", "Zn", "Zn", "Zn", "Zn", "Zn", "Zn", "Zn", "P", "P", "P", "P", "P", "Al", "Al", "Al", "Al", "Al", "P", "P", "P", "P", "P", "Al", "Al", "Al", "Al", "Al", "P", "P", "P", "P", "P", "Al", "Al", "Al", "Al", "Al", "P", "P", "P", "P", "P", "Al", "Al", "Al", "Al", "Al", "P", "P", "P", "P", "P", "Al", "Al", "Al", "Al", "Al", "P", "P", "P", "P", "P", "Al", "Al", "Al", "Al", "Al", "P", "P", "P", "P", "P", "Al", "Al", "Al", "Al", "Al", "P", "P", "P", "P", "P", "Al", "Al", "Al", "Al", "Al", "P", "P", "P", "P", "P", "Zn", "Zn", "Zn", "Zn", "Zn", "Zn", "Zn", "Ag", "Ag", "Ag", "Ag", "Ag", "Ag", "Ag", "Ag", "Zn", "Zn", "Zn", "Zn", "Zn", "Zn", "Zn", "Zn", "Ag", "Ag", "Ag", "Ag", "Ag", "Ag", "Ag", "Ag", "Zn", "Zn", "Zn", "Zn", "Zn", "Zn", "Zn", "Zn", "Ag", "Ag", "Ag", "Ag", "Ag", "Ag", "Ag", "Ag", "Zn", "Zn", "Zn", "Zn", "Zn", "Zn", "Zn", "Zn"], "cartesian_positions_angstrom": [[-0.36, 1.081, -13.856], [-0.206, 7.986, -14.086], [-4.619, 2.997, -14.023], [-1.821, 3.882, -13.73], [-3.481, 9.706, -13.593], [-2.756, 6.826, -13.911], [1.572, 4.453, -13.725], [-5.361, 5.684, -13.844], [-0.504, 5.831, -12.742], [1.895, 6.93, -12.973], [-2.55, 1.758, -12.512], [-4.047, 7.722, -11.716], [-7.861, 3.906, -11.407], [-3.728, 3.965, -11.672], [-0.054, 3.695, -11.628], [-0.003, 7.75, -11.239], [-3.872, 9.618, -10.352], [-3.88, 5.835, -10.366], [0.043, 1.948, -10.198], [-3.822, 2.046, -10.229], [-0.058, 5.695, -10.215], [1.956, 5.774, -8.926], [-2.006, 5.805, -8.902], [-1.966, 9.676, -8.93], [-5.743, 5.8, -8.903], [-1.899, 1.957, -8.842], [-1.934, 7.75, -7.546], [-5.803, 3.86, -7.545], [1.95, 3.862, -7.529], [-1.948, 3.894, -7.5], [1.937, 7.716, -7.546], [0.004, 7.735, -6.164], [-3.882, 3.864, -6.148], [-3.861, 7.745, -6.154], [-0.0, -0.003, -6.162], [0.006, 3.875, -6.157], [0.0, 9.673, -4.788], [-3.869, 5.804, -4.788], [-3.869, 9.673, -4.788], [0.0, 1.935, -4.788], [0.0, 5.804, -4.788], [1.935, 5.804, -3.42], [-1.935, 1.935, -3.42], [-1.935, 5.804, -3.42], [-1.935, 9.673, -3.42], [-5.804, 5.804, -3.42], [1.935, 7.738, -2.052], [-1.935, 3.869, -2.052], [-1.935, 7.738, -2.052], [-5.804, 3.869, -2.052], [1.935, 3.869, -2.052], [-3.869, 7.738, -0.684], [0.0, 0.0, -0.684], [0.0, 3.869, -0.684], [0.0, 7.738, -0.684], [-3.869, 3.869, -0.684], [-3.869, 9.673, 0.684], [0.0, 1.935, 0.684], [0.0, 5.804, 0.684], [-3.869, 1.935, 0.684], [-3.869, 5.804, 0.684], [-1.935, 5.804, 2.052], [-1.935, 9.673, 2.052], [-5.804, 5.804, 2.052], [1.935, 5.804, 2.052], [-1.935, 1.935, 2.052], [-1.935, 7.738, 3.42], [-5.804, 3.869, 3.42], [1.935, 3.869, 3.42], [1.935, 7.738, 3.42], [-1.935, 3.869, 3.42], [0.0, 3.869, 4.788], [0.0, 7.738, 4.788], [-3.869, 3.869, 4.788], [-3.869, 7.738, 4.788], [0.0, 0.0, 4.788], [0.002, 5.807, 6.161], [-3.863, 1.933, 6.166], [-3.881, 5.803, 6.159], [-3.871, 9.672, 6.155], [0.005, 1.933, 6.157], [-1.944, 5.816, 7.515], [-1.938, 9.673, 7.522], [-1.92, 1.922, 7.53], [1.939, 5.8, 7.532], [-5.81, 5.803, 7.538], [-1.899, 3.878, 8.869], [-5.834, 3.86, 8.906], [-1.958, 7.744, 8.907], [1.935, 7.726, 8.917], [-5.789, 7.738, 8.92], [-3.85, 3.842, 10.181], [0.013, 3.93, 10.276], [-0.024, 7.702, 10.263], [3.858, 7.698, 10.314], [-3.869, 7.793, 10.312], [-0.07, 1.966, 11.585], [-3.761, 5.759, 11.569], [-0.035, 9.669, 11.574], [0.045, 5.827, 11.7], [-3.937, 9.676, 11.772], [-5.75, 5.834, 12.675], [-1.929, 9.768, 12.868], [-2.121, 1.799, 12.957], [-1.82, 5.636, 12.983], [1.872, 6.134, 13.097], [-3.983, 4.221, 13.616], [0.008, 2.325, 14.028], [-0.179, 7.272, 15.083], [2.557, 7.985, 15.005], [-3.827, 9.179, 14.776], [-1.923, 3.651, 15.022], [1.077, 4.448, 15.138], [-2.91, 6.375, 15.246], [-1.046, 10.175, 15.282], [-5.704, 5.31, 15.313], [2.023, 6.208, 16.861], [-4.75, 7.463, 16.82], [-2.141, 8.346, 16.794], [-0.932, 5.304, 16.853], [-0.146, 2.419, 16.681], [-7.034, 3.32, 16.727], [-3.738, 4.355, 16.894], [-2.848, 1.628, 16.756], [0.993, 4.332, 18.498], [-5.867, 5.352, 18.199], [-2.887, 6.36, 18.514], [-1.88, 3.414, 18.595], [-1.024, 0.54, 18.486], [-3.887, 9.241, 18.741], [-4.926, 2.47, 18.403], [-0.018, 7.365, 18.24], [1.781, 6.401, 20.132], [-4.92, 7.097, 20.162], [-1.806, 8.232, 20.155], [-0.87, 5.51, 20.092], [0.154, 2.378, 20.168], [-6.706, 3.58, 20.144], [-4.076, 4.454, 20.061], [-3.031, 1.398, 20.109], [1.003, 4.407, 21.783], [-5.816, 5.322, 22.11], [-2.908, 6.308, 21.774], [-2.015, 3.479, 21.482], [-0.962, 0.528, 21.756], [-3.868, 9.211, 21.675], [-4.867, 2.478, 21.841], [-0.02, 7.301, 21.975], [2.036, 6.327, 23.411], [-4.713, 7.324, 23.524], [-2.016, 8.341, 23.489], [-1.043, 5.242, 23.409], [-0.319, 2.635, 23.327], [-6.818, 3.268, 23.564], [-3.706, 4.28, 23.495], [-2.813, 1.61, 23.377]]}, "structure_relaxed_in_r2scan": {"lattice_angstrom": [[3.869, 7.738, 0.0], [-7.738, 3.869, 0.0], [5.52, 1.519, 38.971]], "species": ["Ag", "Ag", "Ag", "Ag", "Ag", "Ag", "Ag", "Ag", "Zn", "Zn", "Zn", "Zn", "Zn", "Zn", "Zn", "Zn", "P", "P", "P", "P", "P", "Al", "Al", "Al", "Al", "Al", "P", "P", "P", "P", "P", "Al", "Al", "Al", "Al", "Al", "P", "P", "P", "P", "P", "Al", "Al", "Al", "Al", "Al", "P", "P", "P", "P", "P", "Al", "Al", "Al", "Al", "Al", "P", "P", "P", "P", "P", "Al", "Al", "Al", "Al", "Al", "P", "P", "P", "P", "P", "Al", "Al", "Al", "Al", "Al", "P", "P", "P", "P", "P", "Al", "Al", "Al", "Al", "Al", "P", "P", "P", "P", "P", "Al", "Al", "Al", "Al", "Al", "P", "P", "P", "P", "P", "Zn", "Zn", "Zn", "Zn", "Zn", "Zn", "Zn", "Ag", "Ag", "Ag", "Ag", "Ag", "Ag", "Ag", "Ag", "Zn", "Zn", "Zn", "Zn", "Zn", "Zn", "Zn", "Zn", "Ag", "Ag", "Ag", "Ag", "Ag", "Ag", "Ag", "Ag", "Zn", "Zn", "Zn", "Zn", "Zn", "Zn", "Zn", "Zn", "Ag", "Ag", "Ag", "Ag", "Ag", "Ag", "Ag", "Ag", "Zn", "Zn", "Zn", "Zn", "Zn", "Zn", "Zn", "Zn"], "cartesian_positions_angstrom": [[-0.368, 1.024, -13.888], [-0.192, 7.97, -14.058], [-4.594, 2.986, -14.026], [-1.806, 3.861, -13.738], [-3.479, 9.685, -13.603], [-2.744, 6.8, -13.897], [1.567, 4.462, -13.73], [-5.385, 5.685, -13.922], [-0.51, 5.814, -12.684], [1.9, 6.922, -12.912], [-2.496, 1.762, -12.445], [-4.128, 7.716, -11.739], [-7.868, 3.925, -11.402], [-3.654, 3.986, -11.687], [-0.036, 3.655, -11.647], [0.013, 7.757, -11.219], [-3.874, 9.617, -10.369], [-3.896, 5.842, -10.368], [0.051, 1.946, -10.168], [-3.823, 2.063, -10.23], [-0.071, 5.692, -10.211], [1.959, 5.78, -8.944], [-2.026, 5.814, -8.909], [-1.975, 9.682, -8.94], [-5.738, 5.801, -8.89], [-1.901, 1.96, -8.84], [-1.936, 7.755, -7.549], [-5.801, 3.857, -7.536], [1.955, 3.874, -7.53], [-1.949, 3.899, -7.5], [1.935, 7.715, -7.547], [0.001, 7.735, -6.17], [-3.88, 3.863, -6.149], [-3.86, 7.747, -6.158], [-0.001, -0.004, -6.166], [0.009, 3.875, -6.163], [0.0, 9.673, -4.788], [-3.869, 5.804, -4.788], [-3.869, 9.673, -4.788], [0.0, 1.935, -4.788], [0.0, 5.804, -4.788], [1.935, 5.804, -3.42], [-1.935, 1.935, -3.42], [-1.935, 5.804, -3.42], [-1.935, 9.673, -3.42], [-5.804, 5.804, -3.42], [1.935, 7.738, -2.052], [-1.935, 3.869, -2.052], [-1.935, 7.738, -2.052], [-5.804, 3.869, -2.052], [1.935, 3.869, -2.052], [-3.869, 7.738, -0.684], [0.0, 0.0, -0.684], [0.0, 3.869, -0.684], [0.0, 7.738, -0.684], [-3.869, 3.869, -0.684], [-3.869, 9.673, 0.684], [0.0, 1.935, 0.684], [0.0, 5.804, 0.684], [-3.869, 1.935, 0.684], [-3.869, 5.804, 0.684], [-1.935, 5.804, 2.052], [-1.935, 9.673, 2.052], [-5.804, 5.804, 2.052], [1.935, 5.804, 2.052], [-1.935, 1.935, 2.052], [-1.935, 7.738, 3.42], [-5.804, 3.869, 3.42], [1.935, 3.869, 3.42], [1.935, 7.738, 3.42], [-1.935, 3.869, 3.42], [0.0, 3.869, 4.788], [0.0, 7.738, 4.788], [-3.869, 3.869, 4.788], [-3.869, 7.738, 4.788], [0.0, 0.0, 4.788], [0.002, 5.806, 6.167], [-3.864, 1.931, 6.172], [-3.884, 5.8, 6.162], [-3.872, 9.67, 6.158], [0.006, 1.931, 6.16], [-1.948, 5.811, 7.521], [-1.942, 9.666, 7.532], [-1.918, 1.912, 7.539], [1.941, 5.795, 7.543], [-5.811, 5.797, 7.549], [-1.895, 3.87, 8.869], [-5.837, 3.853, 8.915], [-1.973, 7.736, 8.912], [1.935, 7.716, 8.929], [-5.784, 7.731, 8.93], [-3.843, 3.828, 10.186], [0.016, 3.932, 10.286], [-0.037, 7.685, 10.265], [3.855, 7.676, 10.339], [-3.874, 7.785, 10.342], [-0.092, 1.96, 11.588], [-3.728, 5.733, 11.588], [-0.038, 9.65, 11.567], [0.047, 5.819, 11.705], [-3.952, 9.661, 11.809], [-5.752, 5.747, 12.624], [-1.925, 9.782, 12.875], [-2.151, 1.759, 12.996], [-1.782, 5.55, 13.035], [1.852, 6.293, 13.104], [-3.959, 4.172, 13.581], [0.01, 2.364, 13.993], [-0.155, 7.295, 15.099], [2.565, 8.014, 15.047], [-3.822, 9.207, 14.81], [-1.946, 3.618, 15.06], [1.075, 4.455, 15.178], [-2.896, 6.382, 15.27], [-1.077, 10.207, 15.311], [-5.687, 5.338, 15.287], [2.057, 6.207, 16.881], [-4.758, 7.442, 16.822], [-2.108, 8.328, 16.802], [-0.941, 5.314, 16.842], [-0.122, 2.412, 16.711], [-7.019, 3.392, 16.734], [-3.764, 4.368, 16.93], [-2.888, 1.648, 16.791], [0.996, 4.35, 18.468], [-5.847, 5.368, 18.213], [-2.886, 6.376, 18.51], [-1.869, 3.439, 18.554], [-1.049, 0.546, 18.467], [-3.865, 9.239, 18.706], [-4.971, 2.478, 18.402], [-0.001, 7.353, 18.227], [1.793, 6.413, 20.119], [-4.908, 7.128, 20.146], [-1.786, 8.231, 20.16], [-0.861, 5.505, 20.081], [0.126, 2.411, 20.116], [-6.734, 3.579, 20.13], [-4.043, 4.443, 20.027], [-3.039, 1.418, 20.079], [1.017, 4.404, 21.744], [-5.85, 5.353, 22.049], [-2.895, 6.308, 21.75], [-2.032, 3.477, 21.485], [-0.955, 0.551, 21.724], [-3.86, 9.207, 21.663], [-4.859, 2.493, 21.817], [-0.013, 7.295, 21.958], [2.056, 6.341, 23.341], [-4.718, 7.313, 23.451], [-2.008, 8.362, 23.448], [-1.038, 5.221, 23.347], [-0.305, 2.626, 23.293], [-6.809, 3.292, 23.497], [-3.782, 4.325, 23.455], [-2.813, 1.622, 23.324]]}}, {"contact_face": "(110)", "contact_strains_percent": [6.7, 0.6], "area_angstrom2": 89.8, "formula": "Ag36Al54P60Zn43", "electron_barrier_eV": 0.92, "hole_barrier_eV": 1.34, "interface_energy_J_per_m2": 0.76, "rough_electron_barriers_at_the_semiconductors_upper_and_lower_faces_from_the_field_in_its_middle_eV": null, "k_mesh": [6, 2, 1], "largest_force_eV_per_angstrom": 0.06, "relaxation_settled": true, "thickest_mixed_layer_angstrom": 0.0, "contact_atoms": 79, "contact_atoms_over_3.6_angstrom_from_the_semiconductors": 56, "structure_from_the_learned_potential": {"lattice_angstrom": [[3.869, 3.869, 0.0], [-11.608, 11.608, 0.0], [-4.644, 7.777, 40.44]], "species": ["Zn", "Zn", "Ag", "Ag", "Ag", "Zn", "Zn", "Ag", "Ag", "Ag", "Zn", "Zn", "Ag", "Ag", "Ag", "Zn", "Zn", "Zn", "Zn", "Zn", "Zn", "Zn", "P", "P", "P", "P", "P", "P", "Al", "Al", "Al", "Al", "Al", "Al", "P", "P", "P", "P", "P", "P", "Al", "Al", "Al", "Al", "Al", "Al", "P", "P", "P", "P", "P", "P", "Al", "Al", "Al", "Al", "Al", "Al", "P", "P", "P", "P", "P", "P", "Al", "Al", "Al", "Al", "Al", "Al", "P", "P", "P", "P", "P", "P", "Al", "Al", "Al", "Al", "Al", "Al", "P", "P", "P", "P", "P", "P", "Al", "Al", "Al", "Al", "Al", "Al", "P", "P", "P", "P", "P", "P", "Al", "Al", "Al", "Al", "Al", "Al", "P", "P", "P", "P", "P", "P", "Al", "Al", "Al", "Al", "Al", "Al", "P", "P", "P", "P", "P", "P", "Al", "Al", "Al", "Al", "Al", "Al", "P", "P", "P", "P", "P", "P", "Zn", "Zn", "Zn", "Zn", "Zn", "Zn", "Ag", "Ag", "Ag", "Ag", "Zn", "Ag", "Zn", "Ag", "Ag", "Ag", "Zn", "Ag", "Zn", "Zn", "Zn", "Zn", "Zn", "Zn", "Zn", "Zn", "Zn", "Ag", "Ag", "Ag", "Ag", "Ag", "Ag", "Zn", "Zn", "Zn", "Zn", "Zn", "Zn", "Ag", "Ag", "Ag", "Ag", "Ag", "Ag", "Zn", "Zn", "Zn", "Zn", "Zn", "Zn", "Ag", "Ag", "Ag", "Ag", "Ag", "Ag"], "cartesian_positions_angstrom": [[-6.16, 7.109, -16.736], [-1.42, 1.014, -16.881], [-1.819, 8.037, -16.848], [-1.695, 3.807, -16.63], [-4.458, 9.202, -16.408], [-6.036, 11.732, -16.456], [-9.563, 11.708, -16.847], [-7.802, 13.721, -16.705], [0.884, 2.55, -16.79], [-7.698, 9.652, -16.538], [-3.641, 6.004, -16.807], [0.031, 5.858, -16.505], [0.147, 0.365, -14.947], [-4.002, 11.447, -14.782], [-3.807, 4.234, -14.81], [-3.883, 7.277, -14.652], [-1.514, 5.758, -14.405], [-9.694, 9.694, -14.426], [-6.066, 5.707, -14.399], [-6.124, 9.691, -14.263], [-9.355, 13.575, -14.415], [1.8, 5.832, -14.408], [1.967, 3.881, -13.087], [-5.869, 11.647, -12.976], [-9.615, 11.619, -13.073], [-5.793, 7.706, -12.984], [-1.888, 3.864, -13.025], [-1.988, 7.684, -12.995], [-11.576, 11.644, -11.694], [0.059, 3.859, -11.673], [-3.913, 11.595, -11.614], [-3.832, 3.874, -11.64], [-7.771, 11.629, -11.606], [-3.89, 7.72, -11.548], [0.013, 5.795, -10.297], [0.021, 1.945, -10.289], [-7.742, 9.675, -10.267], [-7.744, 13.582, -10.284], [-3.879, 5.776, -10.238], [-3.878, 9.673, -10.238], [-1.917, 1.939, -8.914], [-1.914, 5.792, -8.896], [1.941, 1.951, -8.899], [-9.686, 9.68, -8.898], [-5.822, 9.675, -8.875], [-1.942, 9.664, -8.864], [-9.671, 11.616, -7.535], [-1.928, 3.864, -7.532], [1.939, 3.881, -7.534], [-1.933, 7.723, -7.521], [-5.812, 11.617, -7.527], [-5.81, 7.737, -7.518], [-3.878, 11.609, -6.151], [-7.744, 11.61, -6.153], [-3.862, 3.867, -6.154], [-3.871, 7.736, -6.15], [0.004, 0.003, -6.157], [0.007, 3.87, -6.155], [-7.738, 9.673, -4.788], [-7.738, 13.542, -4.788], [-3.869, 5.804, -4.788], [-3.869, 9.673, -4.788], [0.0, 1.935, -4.788], [0.0, 5.804, -4.788], [-1.935, 9.673, -3.42], [-5.804, 9.673, -3.42], [1.935, 5.804, -3.42], [-1.935, 5.804, -3.42], [-5.804, 13.542, -3.42], [-9.673, 13.542, -3.42], [-5.804, 7.738, -2.052], [-5.804, 11.608, -2.052], [-1.935, 3.869, -2.052], [-1.935, 7.738, -2.052], [-9.673, 11.608, -2.052], [1.935, 3.869, -2.052], [-3.869, 3.869, -0.684], [-3.869, 7.738, -0.684], [0.0, 0.0, -0.684], [-0.0, 3.869, -0.684], [-7.738, 7.738, -0.684], [-7.738, 11.608, -0.684], [-3.869, 5.804, 0.684], [-3.869, 9.673, 0.684], [0.0, 1.935, 0.684], [0.0, 5.804, 0.684], [-7.738, 9.673, 0.684], [-7.738, 13.542, 0.684], [1.935, 5.804, 2.052], [-1.935, 5.804, 2.052], [-5.804, 13.542, 2.052], [1.935, 1.935, 2.052], [-5.804, 5.804, 2.052], [-5.804, 9.673, 2.052], [-1.935, 3.869, 3.42], [-1.935, 7.738, 3.42], [-9.673, 11.608, 3.42], [1.935, 3.869, 3.42], [-5.804, 7.738, 3.42], [-5.804, 11.608, 3.42], [0.0, 0.0, 4.788], [-0.0, 3.869, 4.788], [-7.738, 7.738, 4.788], [-7.738, 11.608, 4.788], [-3.869, 3.869, 4.788], [-3.869, 7.738, 4.788], [-0.001, 1.934, 6.162], [0.006, 5.804, 6.161], [-7.74, 9.679, 6.158], [-7.737, 13.542, 6.164], [-3.868, 5.8, 6.154], [-3.874, 9.674, 6.154], [-1.935, 9.655, 7.511], [-5.808, 9.695, 7.522], [-1.932, 5.791, 7.52], [-9.671, 9.692, 7.536], [1.938, 5.79, 7.544], [1.933, 1.937, 7.539], [-5.804, 7.732, 8.854], [-1.947, 7.725, 8.893], [-5.795, 11.625, 8.908], [-1.923, 3.871, 8.901], [-9.689, 11.617, 8.925], [1.94, 3.858, 8.928], [-3.9, 7.743, 10.232], [-7.7, 7.749, 10.245], [0.002, 7.7, 10.239], [-7.742, 11.67, 10.266], [0.0, 3.825, 10.292], [3.862, 3.875, 10.332], [-3.886, 9.666, 11.637], [-3.956, 5.796, 11.606], [-7.65, 9.707, 11.585], [0.051, 5.779, 11.631], [-7.757, 13.546, 11.714], [-0.046, 1.934, 11.709], [-1.931, 5.806, 12.813], [-9.599, 9.589, 12.791], [-5.802, 10.081, 13.003], [-2.05, 9.381, 13.088], [1.887, 2.008, 12.947], [1.933, 5.801, 13.068], [-4.387, 7.695, 13.532], [-7.397, 7.834, 13.563], [-3.816, 3.939, 13.504], [-2.149, 7.096, 15.175], [-5.844, 11.875, 14.923], [1.776, 3.735, 15.113], [-0.059, 1.688, 15.041], [-10.889, 10.624, 14.883], [-1.416, 4.108, 15.001], [-7.945, 10.24, 15.038], [-9.094, 12.658, 15.226], [-3.759, 9.664, 15.516], [0.433, 6.056, 15.335], [-4.416, 5.511, 15.555], [-5.851, 7.844, 15.695], [-2.097, 9.669, 17.651], [-2.419, 5.174, 17.347], [-5.966, 10.039, 17.097], [-8.037, 15.286, 17.276], [-9.336, 10.723, 17.284], [0.139, 4.356, 17.309], [-3.866, 7.594, 17.486], [-0.632, 7.289, 17.59], [-8.048, 8.237, 17.205], [-10.125, 13.54, 17.562], [-7.225, 12.485, 17.134], [-1.635, 2.302, 17.296], [-2.337, 7.751, 19.694], [1.092, 7.021, 19.644], [-6.066, 8.011, 19.168], [-8.155, 13.342, 19.516], [-5.653, 12.447, 19.419], [-0.22, 2.469, 19.568], [-4.066, 5.644, 19.584], [-1.003, 5.272, 19.702], [-4.229, 10.032, 19.294], [-10.318, 11.592, 19.633], [-7.509, 10.436, 19.312], [1.908, 4.208, 19.371], [-2.627, 5.871, 21.859], [0.87, 5.17, 21.741], [-2.36, 9.862, 21.34], [-8.286, 11.544, 21.734], [-5.77, 10.476, 21.452], [-8.226, 15.928, 21.634], [-0.542, 7.652, 21.735], [-1.243, 3.428, 21.897], [-4.465, 8.027, 21.44], [-6.43, 13.571, 21.734], [-7.645, 8.444, 21.461], [-9.945, 13.825, 21.439]]}, "structure_relaxed_in_r2scan": {"lattice_angstrom": [[3.869, 3.869, 0.0], [-11.608, 11.608, 0.0], [-4.701, 7.825, 40.598]], "species": ["Zn", "Zn", "Ag", "Ag", "Ag", "Zn", "Zn", "Ag", "Ag", "Ag", "Zn", "Zn", "Ag", "Ag", "Ag", "Zn", "Zn", "Zn", "Zn", "Zn", "Zn", "Zn", "P", "P", "P", "P", "P", "P", "Al", "Al", "Al", "Al", "Al", "Al", "P", "P", "P", "P", "P", "P", "Al", "Al", "Al", "Al", "Al", "Al", "P", "P", "P", "P", "P", "P", "Al", "Al", "Al", "Al", "Al", "Al", "P", "P", "P", "P", "P", "P", "Al", "Al", "Al", "Al", "Al", "Al", "P", "P", "P", "P", "P", "P", "Al", "Al", "Al", "Al", "Al", "Al", "P", "P", "P", "P", "P", "P", "Al", "Al", "Al", "Al", "Al", "Al", "P", "P", "P", "P", "P", "P", "Al", "Al", "Al", "Al", "Al", "Al", "P", "P", "P", "P", "P", "P", "Al", "Al", "Al", "Al", "Al", "Al", "P", "P", "P", "P", "P", "P", "Al", "Al", "Al", "Al", "Al", "Al", "P", "P", "P", "P", "P", "P", "Zn", "Zn", "Zn", "Zn", "Zn", "Zn", "Ag", "Ag", "Ag", "Ag", "Zn", "Ag", "Zn", "Ag", "Ag", "Ag", "Zn", "Ag", "Zn", "Zn", "Zn", "Zn", "Zn", "Zn", "Zn", "Zn", "Zn", "Ag", "Ag", "Ag", "Ag", "Ag", "Ag", "Zn", "Zn", "Zn", "Zn", "Zn", "Zn", "Ag", "Ag", "Ag", "Ag", "Ag", "Ag", "Zn", "Zn", "Zn", "Zn", "Zn", "Zn", "Ag", "Ag", "Ag", "Ag", "Ag", "Ag"], "cartesian_positions_angstrom": [[-6.122, 7.133, -16.756], [-1.43, 1.017, -16.883], [-1.754, 7.966, -16.926], [-1.661, 3.762, -16.675], [-4.374, 9.231, -16.46], [-5.907, 11.688, -16.524], [-9.565, 11.641, -16.791], [-7.783, 13.647, -16.703], [0.902, 2.51, -16.814], [-7.693, 9.692, -16.542], [-3.632, 6.008, -16.854], [0.02, 5.836, -16.468], [0.128, 0.34, -14.96], [-3.965, 11.461, -14.775], [-3.767, 4.281, -14.854], [-3.866, 7.294, -14.681], [-1.469, 5.767, -14.357], [-9.624, 9.7, -14.42], [-6.04, 5.722, -14.378], [-6.067, 9.719, -14.283], [-9.365, 13.577, -14.4], [1.755, 5.808, -14.421], [1.942, 3.878, -13.07], [-5.873, 11.664, -12.96], [-9.646, 11.62, -13.057], [-5.8, 7.728, -12.984], [-1.924, 3.849, -13.024], [-2.01, 7.699, -12.989], [-11.602, 11.634, -11.682], [0.031, 3.851, -11.674], [-3.928, 11.605, -11.598], [-3.848, 3.873, -11.633], [-7.782, 11.633, -11.611], [-3.901, 7.736, -11.542], [-0.009, 5.791, -10.295], [0.002, 1.939, -10.281], [-7.752, 9.683, -10.255], [-7.755, 13.578, -10.273], [-3.89, 5.782, -10.238], [-3.888, 9.683, -10.224], [-1.937, 1.936, -8.919], [-1.927, 5.792, -8.898], [1.928, 1.949, -8.901], [-9.696, 9.681, -8.898], [-5.831, 9.681, -8.873], [-1.948, 9.668, -8.864], [-9.679, 11.618, -7.531], [-1.935, 3.861, -7.532], [1.929, 3.88, -7.531], [-1.938, 7.724, -7.521], [-5.815, 11.62, -7.52], [-5.811, 7.741, -7.514], [-3.879, 11.609, -6.152], [-7.749, 11.61, -6.155], [-3.866, 3.867, -6.157], [-3.872, 7.737, -6.151], [-0.005, 0.002, -6.16], [-0.001, 3.869, -6.158], [-7.738, 9.673, -4.788], [-7.738, 13.542, -4.788], [-3.869, 5.804, -4.788], [-3.869, 9.673, -4.788], [0.0, 1.935, -4.788], [0.0, 5.804, -4.788], [-1.935, 9.673, -3.42], [-5.804, 9.673, -3.42], [1.935, 5.804, -3.42], [-1.935, 5.804, -3.42], [-5.804, 13.542, -3.42], [-9.673, 13.542, -3.42], [-5.804, 7.738, -2.052], [-5.804, 11.608, -2.052], [-1.935, 3.869, -2.052], [-1.935, 7.738, -2.052], [-9.673, 11.608, -2.052], [1.935, 3.869, -2.052], [-3.869, 3.869, -0.684], [-3.869, 7.738, -0.684], [0.0, 0.0, -0.684], [0.0, 3.869, -0.684], [-7.738, 7.738, -0.684], [-7.738, 11.608, -0.684], [-3.869, 5.804, 0.684], [-3.869, 9.673, 0.684], [0.0, 1.935, 0.684], [0.0, 5.804, 0.684], [-7.738, 9.673, 0.684], [-7.738, 13.542, 0.684], [1.935, 5.804, 2.052], [-1.935, 5.804, 2.052], [-5.804, 13.542, 2.052], [1.935, 1.935, 2.052], [-5.804, 5.804, 2.052], [-5.804, 9.673, 2.052], [-1.935, 3.869, 3.42], [-1.935, 7.738, 3.42], [-9.673, 11.608, 3.42], [1.935, 3.869, 3.42], [-5.804, 7.738, 3.42], [-5.804, 11.608, 3.42], [0.0, 0.0, 4.788], [0.0, 3.869, 4.788], [-7.738, 7.738, 4.788], [-7.738, 11.608, 4.788], [-3.869, 3.869, 4.788], [-3.869, 7.738, 4.788], [0.005, 1.933, 6.156], [0.011, 5.802, 6.15], [-7.74, 9.675, 6.153], [-7.733, 13.541, 6.157], [-3.863, 5.799, 6.144], [-3.872, 9.672, 6.148], [-1.93, 9.653, 7.497], [-5.806, 9.685, 7.516], [-1.926, 5.784, 7.505], [-9.668, 9.683, 7.532], [1.942, 5.784, 7.53], [1.94, 1.932, 7.53], [-5.793, 7.722, 8.845], [-1.935, 7.719, 8.862], [-5.795, 11.611, 8.891], [-1.914, 3.863, 8.875], [-9.679, 11.612, 8.904], [1.947, 3.854, 8.903], [-3.873, 7.724, 10.208], [-7.701, 7.741, 10.218], [0.009, 7.694, 10.202], [-7.738, 11.664, 10.254], [0.01, 3.822, 10.268], [3.871, 3.87, 10.301], [-3.885, 9.642, 11.602], [-3.917, 5.782, 11.582], [-7.68, 9.684, 11.56], [0.061, 5.781, 11.589], [-7.733, 13.549, 11.661], [-0.026, 1.928, 11.667], [-1.902, 5.782, 12.807], [-9.616, 9.573, 12.821], [-5.811, 10.147, 12.934], [-2.028, 9.42, 13.028], [1.924, 2.011, 12.891], [1.945, 5.873, 13.013], [-4.373, 7.713, 13.519], [-7.392, 7.872, 13.534], [-3.837, 3.936, 13.507], [-2.149, 7.119, 15.186], [-5.879, 11.847, 14.885], [1.807, 3.708, 15.116], [-0.053, 1.689, 14.866], [-10.881, 10.629, 14.952], [-1.452, 4.082, 15.034], [-7.972, 10.205, 15.066], [-9.074, 12.622, 15.132], [-3.797, 9.719, 15.484], [0.447, 6.0, 15.276], [-4.461, 5.561, 15.495], [-5.855, 7.877, 15.651], [-2.1, 9.711, 17.65], [-2.451, 5.255, 17.367], [-5.981, 10.051, 17.131], [-8.054, 15.28, 17.388], [-9.327, 10.702, 17.352], [0.116, 4.332, 17.29], [-3.891, 7.654, 17.501], [-0.598, 7.309, 17.588], [-8.036, 8.214, 17.221], [-10.128, 13.513, 17.54], [-7.26, 12.5, 17.135], [-1.646, 2.272, 17.331], [-2.35, 7.824, 19.711], [1.102, 7.101, 19.689], [-6.091, 8.014, 19.274], [-8.162, 13.326, 19.573], [-5.659, 12.45, 19.442], [-0.207, 2.384, 19.581], [-4.068, 5.697, 19.651], [-0.974, 5.336, 19.726], [-4.215, 10.01, 19.376], [-10.296, 11.586, 19.698], [-7.504, 10.42, 19.376], [1.817, 4.214, 19.435], [-2.599, 5.889, 21.934], [0.869, 5.236, 21.89], [-2.394, 9.856, 21.452], [-8.313, 11.497, 21.815], [-5.804, 10.469, 21.51], [-8.241, 15.92, 21.691], [-0.574, 7.695, 21.821], [-1.191, 3.452, 21.889], [-4.478, 8.007, 21.586], [-6.458, 13.535, 21.796], [-7.671, 8.414, 21.597], [-9.97, 13.822, 21.522]]}}, {"contact_face": "(110)", "contact_strains_percent": [6.7, 0.6], "area_angstrom2": 89.8, "formula": "Ag40Al48P54Zn41", "electron_barrier_eV": 0.94, "hole_barrier_eV": 1.31, "interface_energy_J_per_m2": 0.87, "rough_electron_barriers_at_the_semiconductors_upper_and_lower_faces_from_the_field_in_its_middle_eV": null, "k_mesh": [4, 2, 1], "largest_force_eV_per_angstrom": 0.07, "relaxation_settled": true, "thickest_mixed_layer_angstrom": 0.0, "contact_atoms": 81, "contact_atoms_over_3.6_angstrom_from_the_semiconductors": 59, "structure_from_the_learned_potential": {"lattice_angstrom": [[7.738, 0.0, 0.0], [0.0, 11.608, 0.0], [-2.051, 2.929, 38.255]], "species": ["Zn", "Zn", "Ag", "Zn", "Ag", "Zn", "Ag", "Ag", "Ag", "Ag", "Ag", "Zn", "Zn", "Zn", "Ag", "Ag", "Ag", "Ag", "Zn", "Zn", "Zn", "Zn", "P", "P", "P", "P", "P", "P", "Zn", "Al", "Al", "Al", "Al", "Al", "Al", "P", "P", "P", "P", "P", "P", "Al", "Al", "Al", "Al", "Al", "Al", "P", "P", "P", "P", "P", "P", "Al", "Al", "Al", "Al", "Al", "Al", "P", "P", "P", "P", "P", "P", "Al", "Al", "Al", "Al", "Al", "Al", "P", "P", "P", "P", "P", "P", "Al", "Al", "Al", "Al", "Al", "Al", "P", "P", "P", "P", "P", "P", "Al", "Al", "Al", "Al", "Al", "Al", "P", "P", "P", "P", "P", "P", "Al", "Al", "Al", "Al", "Al", "Al", "P", "P", "P", "P", "P", "P", "Al", "Al", "Al", "Al", "Al", "Al", "P", "P", "P", "P", "P", "P", "Zn", "Zn", "Zn", "Zn", "Zn", "Ag", "Ag", "Ag", "Ag", "Ag", "Ag", "Ag", "Ag", "Ag", "Ag", "Zn", "Ag", "Zn", "Zn", "Zn", "Zn", "Zn", "Zn", "Zn", "Zn", "Zn", "Zn", "Zn", "Ag", "Ag", "Ag", "Ag", "Ag", "Ag", "Zn", "Zn", "Zn", "Zn", "Zn", "Zn", "Ag", "Ag", "Ag", "Ag", "Ag", "Ag", "Zn", "Zn", "Zn", "Zn", "Zn", "Zn", "Ag", "Ag", "Ag", "Ag", "Ag", "Ag"], "cartesian_positions_angstrom": [[0.501, 6.878, -14.425], [0.612, 1.072, -14.408], [0.497, 9.841, -14.324], [3.29, 5.224, -14.311], [3.162, 2.409, -14.241], [3.015, 11.155, -14.036], [0.8, 3.976, -14.217], [5.515, 0.692, -13.976], [2.912, 8.248, -13.974], [5.539, 3.897, -13.911], [5.435, 6.923, -13.914], [5.428, 9.613, -13.547], [7.113, 2.412, -12.531], [7.071, 5.365, -12.483], [1.966, 6.137, -12.267], [7.343, 8.052, -12.15], [1.938, 1.152, -12.095], [7.161, 11.316, -12.015], [1.88, 9.891, -11.988], [4.083, 3.871, -11.743], [4.378, 11.567, -11.628], [4.285, 7.763, -11.629], [3.887, 1.942, -10.39], [3.879, 5.795, -10.374], [3.889, 9.664, -10.314], [0.031, 9.637, -10.256], [7.726, 1.675, -10.206], [7.718, 6.097, -10.201], [0.009, 3.884, -10.323], [2.022, 1.89, -8.906], [2.01, 5.857, -8.91], [5.823, 9.675, -8.919], [5.734, 1.874, -8.891], [5.737, 5.861, -8.888], [1.961, 9.67, -8.902], [1.935, 3.872, -7.572], [5.8, 3.867, -7.572], [1.954, 11.594, -7.519], [1.948, 7.752, -7.512], [5.781, 7.765, -7.508], [5.788, 11.582, -7.511], [3.868, -0.008, -6.135], [3.866, 3.869, -6.163], [3.862, 7.747, -6.132], [0.003, 0.001, -6.158], [0.002, 3.869, -6.166], [-0.002, 7.738, -6.156], [3.869, 1.935, -4.788], [3.869, 5.804, -4.788], [3.869, 9.673, -4.788], [0.0, 1.935, -4.788], [0.0, 5.804, -4.788], [0.0, 9.673, -4.788], [5.804, 9.673, -3.42], [5.804, 1.935, -3.42], [5.804, 5.804, -3.42], [1.935, 9.673, -3.42], [1.935, 1.935, -3.42], [1.935, 5.804, -3.42], [5.804, 11.608, -2.052], [5.804, 3.869, -2.052], [5.804, 7.738, -2.052], [1.935, 11.608, -2.052], [1.935, 3.869, -2.052], [1.935, 7.738, -2.052], [0.0, 7.738, -0.684], [0.0, 0.0, -0.684], [0.0, 3.869, -0.684], [3.869, 7.738, -0.684], [3.869, 0.0, -0.684], [3.869, 3.869, -0.684], [0.0, 9.673, 0.684], [0.0, 1.935, 0.684], [0.0, 5.804, 0.684], [3.869, 9.673, 0.684], [3.869, 1.935, 0.684], [3.869, 5.804, 0.684], [1.935, 5.804, 2.052], [1.935, 9.673, 2.052], [1.935, 1.935, 2.052], [5.804, 5.804, 2.052], [5.804, 9.673, 2.052], [5.804, 1.935, 2.052], [1.935, 7.738, 3.42], [1.935, 11.608, 3.42], [1.935, 3.869, 3.42], [5.804, 7.738, 3.42], [5.804, 11.608, 3.42], [5.804, 3.869, 3.42], [3.869, 3.869, 4.788], [3.869, 7.738, 4.788], [3.869, 0.0, 4.788], [7.738, 3.869, 4.788], [7.738, 7.738, 4.788], [7.738, 0.0, 4.788], [3.868, 5.805, 6.16], [3.874, 9.678, 6.16], [3.878, 1.927, 6.162], [7.733, 5.806, 6.152], [7.733, 9.676, 6.158], [7.733, 1.928, 6.156], [1.934, 1.914, 7.514], [1.934, 9.683, 7.519], [1.926, 5.811, 7.521], [5.806, 5.812, 7.53], [5.805, 9.677, 7.543], [5.81, 1.922, 7.546], [1.918, 3.852, 8.856], [1.916, 7.756, 8.879], [5.823, 3.872, 8.898], [5.806, 7.743, 8.914], [1.918, 11.603, 8.916], [5.828, 11.6, 8.946], [3.851, 3.887, 10.193], [3.845, 7.729, 10.238], [3.858, 11.587, 10.261], [0.024, 3.847, 10.28], [0.006, 7.748, 10.289], [0.022, -0.009, 10.351], [3.736, 5.784, 11.594], [0.169, 5.794, 11.593], [3.852, 1.989, 11.613], [3.839, 9.639, 11.675], [7.724, 1.943, 11.688], [0.02, 9.651, 11.726], [5.867, 5.563, 12.466], [1.868, 2.14, 12.972], [5.802, 9.834, 12.997], [5.826, 1.871, 12.974], [1.919, 9.514, 13.099], [1.88, 5.9, 13.362], [3.654, 0.079, 13.318], [4.388, 7.422, 13.586], [4.028, 3.88, 13.663], [7.293, 7.658, 13.788], [0.668, 3.724, 15.008], [5.639, 0.015, 15.23], [5.861, 5.409, 15.261], [2.431, 8.065, 15.383], [0.231, 9.983, 15.435], [0.333, 1.139, 15.492], [2.951, 1.92, 15.428], [5.763, 2.721, 15.418], [5.395, 8.904, 15.443], [0.524, 6.289, 15.776], [2.835, 10.707, 15.52], [3.077, 5.345, 15.634], [6.902, 11.374, 17.662], [6.9, 5.562, 17.865], [4.571, 1.281, 17.498], [1.739, 9.203, 17.596], [4.574, 7.074, 17.227], [1.919, 3.395, 17.452], [4.397, 10.081, 17.639], [4.529, 4.151, 17.545], [1.896, 0.456, 17.659], [6.823, 8.454, 17.738], [2.096, 6.349, 17.877], [7.046, 2.678, 17.807], [5.633, 9.774, 20.051], [5.812, 4.003, 19.975], [3.21, 11.286, 19.854], [0.522, 7.306, 19.664], [3.421, 5.204, 19.833], [0.734, 1.402, 19.789], [3.175, 8.482, 19.735], [3.267, 2.457, 19.664], [0.591, 10.221, 19.684], [5.552, 6.911, 19.925], [0.823, 4.37, 19.681], [5.772, 1.0, 19.928], [4.517, 8.313, 22.208], [4.657, 2.493, 22.057], [2.074, 9.85, 21.964], [7.331, 5.628, 21.727], [2.216, 3.885, 21.929], [7.351, 11.408, 21.864], [2.141, 6.772, 21.73], [2.159, 1.121, 22.142], [7.33, 8.51, 21.798], [4.647, 5.353, 22.198], [7.403, 2.724, 21.796], [4.577, 11.22, 22.147]]}, "structure_relaxed_in_r2scan": {"lattice_angstrom": [[7.738, 0.0, 0.0], [0.0, 11.608, 0.0], [-2.084, 2.876, 38.282]], "species": ["Zn", "Zn", "Ag", "Zn", "Ag", "Zn", "Ag", "Ag", "Ag", "Ag", "Ag", "Zn", "Zn", "Zn", "Ag", "Ag", "Ag", "Ag", "Zn", "Zn", "Zn", "Zn", "P", "P", "P", "P", "P", "P", "Zn", "Al", "Al", "Al", "Al", "Al", "Al", "P", "P", "P", "P", "P", "P", "Al", "Al", "Al", "Al", "Al", "Al", "P", "P", "P", "P", "P", "P", "Al", "Al", "Al", "Al", "Al", "Al", "P", "P", "P", "P", "P", "P", "Al", "Al", "Al", "Al", "Al", "Al", "P", "P", "P", "P", "P", "P", "Al", "Al", "Al", "Al", "Al", "Al", "P", "P", "P", "P", "P", "P", "Al", "Al", "Al", "Al", "Al", "Al", "P", "P", "P", "P", "P", "P", "Al", "Al", "Al", "Al", "Al", "Al", "P", "P", "P", "P", "P", "P", "Al", "Al", "Al", "Al", "Al", "Al", "P", "P", "P", "P", "P", "P", "Zn", "Zn", "Zn", "Zn", "Zn", "Ag", "Ag", "Ag", "Ag", "Ag", "Ag", "Ag", "Ag", "Ag", "Ag", "Zn", "Ag", "Zn", "Zn", "Zn", "Zn", "Zn", "Zn", "Zn", "Zn", "Zn", "Zn", "Zn", "Ag", "Ag", "Ag", "Ag", "Ag", "Ag", "Zn", "Zn", "Zn", "Zn", "Zn", "Zn", "Ag", "Ag", "Ag", "Ag", "Ag", "Ag", "Zn", "Zn", "Zn", "Zn", "Zn", "Zn", "Ag", "Ag", "Ag", "Ag", "Ag", "Ag"], "cartesian_positions_angstrom": [[0.496, 6.92, -14.435], [0.628, 1.063, -14.446], [0.502, 9.845, -14.291], [3.298, 5.205, -14.299], [3.174, 2.428, -14.204], [2.986, 11.191, -14.044], [0.805, 3.999, -14.23], [5.513, 0.662, -13.996], [2.919, 8.26, -13.987], [5.549, 3.909, -13.926], [5.444, 6.953, -13.932], [5.406, 9.608, -13.506], [7.148, 2.397, -12.582], [7.082, 5.388, -12.515], [1.966, 6.163, -12.295], [7.352, 8.011, -12.095], [1.917, 1.094, -12.101], [7.121, 11.345, -11.975], [1.934, 9.878, -11.971], [4.025, 3.872, -11.767], [4.36, 11.552, -11.634], [4.29, 7.752, -11.633], [3.876, 1.944, -10.403], [3.862, 5.79, -10.376], [3.884, 9.647, -10.303], [0.022, 9.646, -10.273], [7.737, 1.693, -10.214], [7.716, 6.09, -10.195], [-0.003, 3.891, -10.538], [2.014, 1.908, -8.917], [1.994, 5.838, -8.907], [5.822, 9.664, -8.921], [5.732, 1.888, -8.908], [5.731, 5.844, -8.892], [1.952, 9.663, -8.901], [1.942, 3.868, -7.562], [5.793, 3.863, -7.565], [1.951, 11.6, -7.531], [1.944, 7.745, -7.513], [5.781, 7.755, -7.511], [5.79, 11.586, -7.526], [3.867, -0.007, -6.149], [3.867, 3.869, -6.164], [3.863, 7.745, -6.14], [0.003, 0.002, -6.167], [-0.001, 3.868, -6.177], [-0.004, 7.736, -6.16], [3.869, 1.935, -4.788], [3.869, 5.804, -4.788], [3.869, 9.673, -4.788], [0.0, 1.935, -4.788], [0.0, 5.804, -4.788], [0.0, 9.673, -4.788], [5.804, 9.673, -3.42], [5.804, 1.935, -3.42], [5.804, 5.804, -3.42], [1.935, 9.673, -3.42], [1.935, 1.935, -3.42], [1.935, 5.804, -3.42], [5.804, 11.608, -2.052], [5.804, 3.869, -2.052], [5.804, 7.738, -2.052], [1.935, 11.608, -2.052], [1.935, 3.869, -2.052], [1.935, 7.738, -2.052], [0.0, 7.738, -0.684], [0.0, 0.0, -0.684], [0.0, 3.869, -0.684], [3.869, 7.738, -0.684], [3.869, 0.0, -0.684], [3.869, 3.869, -0.684], [0.0, 9.673, 0.684], [0.0, 1.935, 0.684], [0.0, 5.804, 0.684], [3.869, 9.673, 0.684], [3.869, 1.935, 0.684], [3.869, 5.804, 0.684], [1.935, 5.804, 2.052], [1.935, 9.673, 2.052], [1.935, 1.935, 2.052], [5.804, 5.804, 2.052], [5.804, 9.673, 2.052], [5.804, 1.935, 2.052], [1.935, 7.738, 3.42], [1.935, 11.608, 3.42], [1.935, 3.869, 3.42], [5.804, 7.738, 3.42], [5.804, 11.608, 3.42], [5.804, 3.869, 3.42], [3.869, 3.869, 4.788], [3.869, 7.738, 4.788], [3.869, 0.0, 4.788], [7.738, 3.869, 4.788], [7.738, 7.738, 4.788], [7.738, 0.0, 4.788], [3.869, 5.806, 6.157], [3.874, 9.678, 6.158], [3.881, 1.928, 6.16], [7.732, 5.807, 6.152], [7.731, 9.677, 6.158], [7.733, 1.929, 6.154], [1.935, 1.915, 7.512], [1.934, 9.684, 7.52], [1.927, 5.813, 7.52], [5.804, 5.812, 7.533], [5.802, 9.683, 7.547], [5.812, 1.924, 7.549], [1.919, 3.854, 8.848], [1.917, 7.757, 8.877], [5.825, 3.874, 8.894], [5.8, 7.746, 8.91], [1.917, 11.606, 8.91], [5.83, 11.604, 8.947], [3.851, 3.891, 10.187], [3.843, 7.738, 10.243], [3.856, 11.595, 10.258], [0.028, 3.848, 10.278], [0.001, 7.762, 10.284], [0.026, -0.002, 10.356], [3.727, 5.785, 11.588], [0.17, 5.806, 11.576], [3.848, 1.996, 11.618], [3.848, 9.653, 11.676], [7.724, 1.951, 11.68], [0.023, 9.658, 11.73], [5.864, 5.572, 12.431], [1.856, 2.146, 12.973], [5.803, 9.834, 13.0], [5.83, 1.918, 12.977], [1.926, 9.491, 13.088], [1.867, 5.915, 13.364], [3.609, 0.105, 13.337], [4.391, 7.42, 13.632], [4.047, 3.918, 13.687], [7.315, 7.697, 13.816], [0.693, 3.73, 14.981], [5.629, 0.044, 15.212], [5.853, 5.448, 15.285], [2.362, 8.08, 15.36], [0.257, 10.079, 15.424], [0.315, 1.175, 15.482], [2.959, 1.946, 15.43], [5.806, 2.774, 15.414], [5.446, 8.932, 15.45], [0.519, 6.27, 15.777], [2.889, 10.724, 15.543], [3.11, 5.442, 15.624], [6.941, 11.345, 17.675], [6.904, 5.535, 17.886], [4.58, 1.312, 17.483], [1.787, 9.281, 17.57], [4.566, 7.127, 17.218], [1.892, 3.378, 17.439], [4.446, 10.077, 17.631], [4.49, 4.137, 17.542], [1.899, 0.488, 17.663], [6.892, 8.417, 17.706], [2.093, 6.368, 17.882], [7.027, 2.676, 17.854], [5.606, 9.734, 20.071], [5.791, 3.995, 19.981], [3.216, 11.256, 19.84], [0.502, 7.24, 19.695], [3.41, 5.239, 19.847], [0.73, 1.297, 19.825], [3.139, 8.46, 19.758], [3.252, 2.442, 19.705], [0.593, 10.135, 19.707], [5.534, 6.92, 19.912], [0.852, 4.353, 19.689], [5.744, 0.964, 19.907], [4.532, 8.252, 22.21], [4.664, 2.46, 22.083], [2.058, 9.827, 22.001], [7.315, 5.561, 21.778], [2.178, 3.879, 21.963], [7.31, 11.387, 21.864], [2.113, 6.733, 21.755], [2.136, 1.113, 22.181], [7.321, 8.465, 21.82], [4.638, 5.323, 22.22], [7.388, 2.661, 21.775], [4.554, 11.226, 22.164]]}}], "notes_on_the_results": {"why_null": "Values of rough_electron_barriers_at_the_semiconductors_upper_and_lower_faces_from_the_field_in_its_middle_eV that aren't known to be sound are left out.", "notes": ["in cells 1, 2, 3 and 4 the two interfaces together are rich in the semiconductor's anions, as the search could choose among a face's endings and add atoms; a real contact with fewer to draw on could have another barrier", "in cell 3 part of the thin contact has sheared or left its crystal's sites, and the interface energy includes what that gained", "the search could add or remove atoms at the chemical potentials given, as if from a reservoir, and the interface energy includes what that gained; had the two crystals been their only source, with pure elements left over, the same cells would give 1.23 J/m², or less if those elements reacted in turn"]}, "run_times": ["structure search with the learned potential PET-MAD, 4 runs (156 to 184 atoms): 455 to 910 s each on 16 vCPUs (AMD EPYC, Intel Xeon).", "r²SCAN relaxation in our DFT code, 3 runs (156 to 183 atoms): 148 to 211 s each on 16 vCPUs (AMD EPYC).", "r²SCAN single point in our DFT code (180 atoms): 770 s on 16 vCPUs (AMD EPYC).", "r²SCAN single point in our DFT code, 2 runs (156 to 183 atoms): 140 to 237 s each on 16 vCPUs (AMD EPYC).", "structure search with the learned potential PET-MAD (193 atoms): 977 s on 16 vCPUs (Intel Xeon).", "r²SCAN relaxation of a contact's cell in our DFT code (193 atoms): 224 s on 16 vCPUs (Intel Xeon).", "r²SCAN single point of a contact's cell in our DFT code (193 atoms): 238 s on 32 vCPUs (Intel Xeon).", "r²SCAN single point of the bulk semiconductor in our DFT code (2 atoms): 4 s on 16 vCPUs (AMD EPYC).", "r²SCAN single points of the bulk references in our DFT code, 4 runs (1 to 4 atoms): 3 to 22 s each on 8 vCPUs (AMD EPYC, Intel Xeon).", "r²SCAN single points of the bulk references in our DFT code, 2 runs (1 to 2 atoms): 4 to 5 s each on 16 vCPUs (AMD EPYC)."]}